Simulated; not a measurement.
{"formula": "BaRhZn2", "space_group": "R3m", "property": "electric field gradients and quadrupole couplings", "method": {"name": "r²SCAN", "program": "dft", "known_error": "In our tests on 74 crystals, 83 quadrupole couplings of various elements lay typically 10% from the measured ones, and within 25% four times in five, though small ones can be far off."}, "notes": ["The gradients are for atoms at rest. Vzz is the tensor's principal value of largest size. A coupling is the size of eQVzz/h, for the isotope's tabulated quadrupole moment Q (Stone, IAEA, INDC(NDS)-0833, 2021). A site's number counts its element's sites in the structure's order."], "caution": "Some of these results are doubtful; see the notes after them.", "structure": {"cell": {"a": 4.389, "c": 16.976}, "sites": [["Ba", "3a", 0, 0, 0], ["Rh", "3a", 0, 0, 0.1865], ["Zn", "3a", 0, 0, 0.5139], ["Zn", "3a", 0, 0, 0.8136]], "relaxed_in": "r²SCAN", "starting_structure": "a calculated one from the Alexandria database"}, "values": {"sites": {"Ba": {"Vzz_1e21_V_per_m2": -14.9, "asymmetry": 0.0, "isotope": "137Ba", "quadrupole_coupling_size_MHz": 85.2, "highest_NQR_line_MHz": 42.6}, "Rh": {"Vzz_1e21_V_per_m2": 6.47, "asymmetry": 0.0}, "Zn1": {"Vzz_1e21_V_per_m2": 8.45, "asymmetry": 0.0, "Vzz_axis": "along c", "isotope": "67Zn", "quadrupole_coupling_size_MHz": 24.9, "highest_NQR_line_MHz": 7.48}, "Zn2": {"Vzz_1e21_V_per_m2": 8.18, "asymmetry": 0.0, "Vzz_axis": "along c", "isotope": "67Zn", "quadrupole_coupling_size_MHz": 24.1, "highest_NQR_line_MHz": 7.24}}}, "ground_state": {"method": "r²SCAN", "program": "dft", "energy_above_hull_meV_per_atom": 15, "magnetic_order": "none"}, "notes_on_the_results": {"notes": ["At Ba and Rh, a coarser mesh of k-points may change the gradient by up to a quarter, or by 0.04 × 10²¹ V/m² where it is small."]}, "run_times": {"this_property": ["r²SCAN single point with electric field gradients, 2 runs (4 atoms): 18 s (5,324 k-points) and 37 s (12,800 k-points) on 16 vCPUs (AMD EPYC)."]}}